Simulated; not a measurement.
{"material": "amorphous HfTiO₄ on InGaAs₂", "family": "amorphous insulators on silicon, germanium and other cubic channels", "design": {"channel": "InGaAs2", "host": "Ti", "guest": "Hf", "share": 0.5, "nitrogen": 0}, "what": "one cell of amorphous HfTiO₄", "formula": "Hf17Ti17O68", "method": "Quenched from the melt with the learned potential PET-MAD, which also gave the vibrations, and relaxed with its cell in r²SCAN (our DFT code). The gap with vibrations is from one snapshot, so its difference from the gap at rest is noisy. A gap is at Γ. It passes over one filled level for every 20 anions, and up to as many empty ones that are spread over fewer than ten atoms. The optical permittivity is from r²SCAN in VASP.", "check_against_measurements": {"summary": "This method failed its check, against internal photoemission from one group on 12 channels and photoemission from seven groups on silicon. Between channels, a change in the insulator's conduction edge over the channel's valence edge was 0.68 eV off (root mean square), where 0.5 was allowed and predicting no change gives 0.70. A change of insulator was 0.69 eV off for electrons, against 0.64, and 0.87 for holes, against 0.92. Without silica, both were about twice as far off as predicting no change. Against internal photoemission, the conduction edges of insulators other than silica lay 0.5 eV too low on silicon, on average, and 0.5 eV too high on germanium. Barriers for holes were 0.7 eV too high on average, and Al₂O₃'s and HfO₂'s on silicon 0.9 to 2.3 eV too high. Nine of the alloy channels weren't compared, SiGe among them. The channel's gap, which the barrier for electrons subtracts, is unchecked, as are the density, the permittivity and the bonds.", "properties": {}}, "caveats": ["By our own rule, a cell is partly crystallised if its cations' strongest Bragg peak is over half a perfect crystal's. Glassy ones have 0.15 to 0.4 of it, and some lie between.", "The hybrid's gaps of these glasses can miss those of real films by about 2 eV either way. Silica's is 9.9 eV against a measured 8.9 (Afanas'ev and Stesmans, 2000)."], "quench_ps": 13.8, "partly_crystallised": false, "density_g_cm3": 6.191, "optical_permittivity_zz": 4.449, "gap_ev": {"r2scan": 3.359, "hse06": 4.58, "dielectric_dependent_pbe0": 5.103, "dielectric_dependent_pbe0_with_vibrations": 5.148}, "cations": {"Hf": {"anions_around": 6.176, "median_bond_angstrom": 2.107}, "Ti": {"anions_around": 5.412, "median_bond_angstrom": 1.926}}, "largest_force_left_ev_angstrom": 0.03, "structure_from_learned_potential": {"lattice_angstrom": [[11.009, 0.0, 0.0], [0.0, 11.009, 0.0], [0.0, 0.0, 11.009]], "sites_fractional": [["Hf", 0.5815, 0.2883, 0.0076], ["O", 0.2344, 0.3709, 0.4934], ["Ti", 0.8413, 0.3902, 0.5149], ["O", 0.7263, 0.3976, 0.7716], ["Ti", 0.5938, 0.0784, 0.7677], ["O", 0.6673, 0.4134, 0.5232], ["O", 0.5887, 0.539, 0.2535], ["Ti", 0.9757, 0.1788, 0.3929], ["O", 0.9929, 0.793, 0.4991], ["O", 0.6631, 0.7379, 0.5553], ["O", 0.0051, 0.3404, 0.4452], ["Hf", 0.5829, 0.3363, 0.6754], ["O", 0.2599, 0.381, 0.257], ["O", 0.4188, 0.3954, 0.7012], ["O", 0.7873, 0.7911, 0.3686], ["Ti", 0.6284, 0.8507, 0.4365], ["Ti", 0.8457, 0.0801, 0.9003], ["Ti", 0.9522, 0.5156, 0.304], ["Hf", 0.9364, 0.7847, 0.8439], ["Hf", 0.4654, 0.6252, 0.9031], ["O", 0.0852, 0.7345, 0.7608], ["O", 0.1541, 0.8029, 0.3022], ["O", 0.2233, 0.9245, 0.4811], ["O", 0.6106, 0.1665, 0.6171], ["O", 0.8137, 0.2238, 0.4816], ["O", 0.6201, 0.617, 0.7921], ["O", 0.1513, 0.5146, 0.6734], ["O", 0.8864, 0.5996, 0.8739], ["O", 0.9991, 0.7541, 0.0282], ["Hf", 0.8683, 0.828, 0.1818], ["O", 0.1004, 0.5553, 0.3628], ["Ti", 0.1486, 0.1977, 0.8858], ["Ti", 0.6731, 0.7792, 0.7371], ["Hf", 0.1907, 0.7675, 0.1092], ["O", 0.0942, 0.4306, 0.9421], ["O", 0.129, 0.1407, 0.3579], ["O", 0.9235, 0.1794, 0.2311], ["Hf", 0.2226, 0.4015, 0.072], ["Hf", 0.8308, 0.3146, 0.1424], ["O", 0.9792, 0.9459, 0.2688], ["Hf", 0.6144, 0.3897, 0.3403], ["O", 0.3486, 0.7676, 0.1936], ["O", 0.9294, 0.9625, 0.8191], ["Hf", 0.9829, 0.5537, 0.0289], ["O", 0.2164, 0.0543, 0.8673], ["O", 0.8367, 0.7483, 0.6855], ["O", 0.9918, 0.1644, 0.9589], ["O", 0.1846, 0.9597, 0.0966], ["Ti", 0.7351, 0.5133, 0.8788], ["Ti", 0.8438, 0.7173, 0.5118], ["O", 0.3382, 0.6156, 0.7649], ["O", 0.9077, 0.639, 0.2042], ["O", 0.8109, 0.4039, 0.3168], ["O", 0.2839, 0.8549, 0.6989], ["O", 0.6735, 0.9427, 0.6829], ["Ti", 0.249, 0.496, 0.3798], ["O", 0.3505, 0.086, 0.2646], ["O", 0.4651, 0.3103, 0.3891], ["O", 0.4386, 0.0221, 0.742], ["Ti", 0.0917, 0.3783, 0.605], ["Hf", 0.3372, 0.9127, 0.8683], ["O", 0.3353, 0.1317, 0.5389], ["O", 0.5077, 0.8116, 0.8434], ["O", 0.5806, 0.4658, 0.9606], ["O", 0.5289, 0.7866, 0.3176], ["O", 0.6999, 0.8618, 0.1493], ["O", 0.454, 0.8882, 0.4983], ["O", 0.3738, 0.5993, 0.3346], ["Ti", 0.3319, 0.0937, 0.1075], ["O", 0.9969, 0.4156, 0.1706], ["Hf", 0.3234, 0.7865, 0.3839], ["Hf", 0.3077, 0.2211, 0.3869], ["O", 0.1587, 0.5838, 0.1089], ["Hf", 0.6024, 0.8775, 0.0023], ["O", 0.7419, 0.8008, 0.893], ["Hf", 0.0371, 0.0674, 0.1247], ["O", 0.6876, 0.9989, 0.4421], ["O", 0.2574, 0.6739, 0.5138], ["O", 0.2921, 0.7612, 0.9554], ["Ti", 0.0686, 0.9084, 0.4148], ["O", 0.8144, 0.4609, 0.031], ["O", 0.6662, 0.0269, 0.9171], ["Ti", 0.4923, 0.6653, 0.2172], ["O", 0.6505, 0.2977, 0.1871], ["O", 0.7579, 0.2206, 0.0024], ["O", 0.2814, 0.2939, 0.9142], ["O", 0.4359, 0.9775, 0.0191], ["O", 0.1807, 0.1978, 0.0852], ["O", 0.4306, 0.2254, 0.0805], ["O", 0.9286, 0.3949, 0.6488], ["Hf", 0.7836, 0.0726, 0.578], ["O", 0.5546, 0.2312, 0.8349], ["O", 0.3434, 0.499, 0.9692], ["Hf", 0.2742, 0.4349, 0.7949], ["O", 0.5342, 0.7012, 0.0553], ["O", 0.8761, 0.5615, 0.4677], ["O", 0.9551, 0.0399, 0.4973], ["Ti", 0.3529, 0.9792, 0.59], ["O", 0.1472, 0.2812, 0.7275], ["O", 0.8955, 0.9745, 0.0567], ["Ti", 0.2191, 0.6937, 0.6754], ["O", 0.7936, 0.14, 0.7538]]}, "structure_after_r2scan": {"lattice_angstrom": [[10.885, 0.058, 0.426], [0.058, 11.146, -0.044], [0.426, -0.044, 10.929]], "sites_fractional": [["Hf", 0.5874, 0.288, 0.0145], ["O", 0.2399, 0.3882, 0.4802], ["Ti", 0.841, 0.4025, 0.5177], ["O", 0.7317, 0.3887, 0.7745], ["Ti", 0.5896, 0.0718, 0.7735], ["O", 0.6639, 0.4118, 0.527], ["O", 0.6099, 0.5637, 0.2672], ["Ti", 0.982, 0.1935, 0.3885], ["O", 0.9895, 0.7898, 0.497], ["O", 0.6523, 0.7289, 0.5658], ["O", 0.0054, 0.3637, 0.4333], ["Hf", 0.584, 0.3306, 0.6857], ["O", 0.2646, 0.3903, 0.2391], ["O", 0.4134, 0.3753, 0.7074], ["O", 0.7854, 0.8027, 0.3765], ["Ti", 0.6107, 0.8744, 0.4784], ["Ti", 0.8346, 0.0688, 0.9035], ["Ti", 0.9655, 0.5125, 0.3017], ["Hf", 0.9266, 0.7778, 0.8354], ["Hf", 0.4539, 0.6045, 0.9145], ["O", 0.0929, 0.7334, 0.7667], ["O", 0.1768, 0.8148, 0.3133], ["O", 0.2072, 0.934, 0.5049], ["O", 0.6107, 0.1653, 0.6216], ["O", 0.8323, 0.2329, 0.5014], ["O", 0.6196, 0.6061, 0.798], ["O", 0.1588, 0.5181, 0.6722], ["O", 0.8878, 0.5922, 0.8668], ["O", 0.9508, 0.7538, 0.023], ["Hf", 0.8531, 0.8202, 0.1842], ["O", 0.1073, 0.5659, 0.3598], ["Ti", 0.1337, 0.1738, 0.8297], ["Ti", 0.6574, 0.7666, 0.7382], ["Hf", 0.2209, 0.7731, 0.1294], ["O", 0.105, 0.4461, 0.9357], ["O", 0.1401, 0.1704, 0.3845], ["O", 0.9415, 0.1762, 0.2257], ["Hf", 0.2059, 0.3642, 0.0707], ["Hf", 0.841, 0.3113, 0.138], ["O", 0.9945, 0.9243, 0.2494], ["Hf", 0.6227, 0.4091, 0.3416], ["O", 0.3853, 0.8141, 0.2014], ["O", 0.9363, 0.9543, 0.8321], ["Hf", 0.9843, 0.5652, 0.0271], ["O", 0.2061, 0.0333, 0.7843], ["O", 0.8316, 0.7474, 0.6813], ["O", 0.0034, 0.1497, 0.9483], ["O", 0.1835, 0.9365, 0.0437], ["Ti", 0.7407, 0.5066, 0.88], ["Ti", 0.8317, 0.7185, 0.5074], ["O", 0.3398, 0.5987, 0.7729], ["O", 0.9039, 0.6318, 0.2116], ["O", 0.8186, 0.3949, 0.3126], ["O", 0.3078, 0.8335, 0.7101], ["O", 0.6619, 0.9363, 0.6592], ["Ti", 0.2615, 0.5069, 0.3565], ["O", 0.3635, 0.0915, 0.276], ["O", 0.465, 0.3343, 0.3806], ["O", 0.4348, 0.022, 0.7578], ["Ti", 0.0921, 0.3986, 0.5902], ["Hf", 0.3264, 0.9059, 0.8784], ["O", 0.3323, 0.1448, 0.5558], ["O", 0.509, 0.8116, 0.8434], ["O", 0.5829, 0.4582, 0.9711], ["O", 0.531, 0.7845, 0.3652], ["O", 0.6729, 0.8224, 0.1571], ["O", 0.4417, 0.9194, 0.5188], ["O", 0.3727, 0.6188, 0.296], ["Ti", 0.3407, 0.1004, 0.1186], ["O", 0.016, 0.4109, 0.1583], ["Hf", 0.3378, 0.808, 0.3992], ["Hf", 0.3194, 0.2288, 0.4004], ["O", 0.1436, 0.6178, 0.1066], ["Hf", 0.5911, 0.8655, 0.0034], ["O", 0.7322, 0.7981, 0.8899], ["Hf", 0.0315, 0.0458, 0.1089], ["O", 0.6847, 0.0098, 0.431], ["O", 0.2797, 0.6787, 0.5134], ["O", 0.3188, 0.745, 0.9659], ["Ti", 0.0638, 0.9061, 0.4183], ["O", 0.823, 0.4556, 0.0321], ["O", 0.6603, 0.0193, 0.9209], ["Ti", 0.5248, 0.6936, 0.2221], ["O", 0.6541, 0.3079, 0.1874], ["O", 0.7669, 0.2153, 0.0019], ["O", 0.2457, 0.2605, 0.9009], ["O", 0.4296, 0.9833, 0.0145], ["O", 0.1825, 0.173, 0.1151], ["O", 0.4204, 0.2372, 0.0796], ["O", 0.9292, 0.4322, 0.6426], ["Hf", 0.7788, 0.0732, 0.567], ["O", 0.559, 0.2254, 0.8444], ["O", 0.3382, 0.4654, 0.9686], ["Hf", 0.2587, 0.4288, 0.7989], ["O", 0.5352, 0.6866, 0.0499], ["O", 0.8644, 0.5655, 0.4535], ["O", 0.9513, 0.0402, 0.4732], ["Ti", 0.3185, 0.9976, 0.6184], ["O", 0.1289, 0.2846, 0.7027], ["O", 0.8665, 0.9797, 0.0704], ["Ti", 0.2344, 0.6877, 0.6803], ["O", 0.7938, 0.1157, 0.7499]]}, "run_times": ["r²SCAN and HSE06 on the channel's crystal in our DFT code (8 atoms): 279 s on 16 vCPUs (AMD EPYC).", "melt, quench and vibrations of the glass with PET-MAD, 6 runs (102 atoms): 2,140 to 2,190 s each on 4 vCPUs (AMD EPYC).", "r²SCAN relaxation of the glass in our DFT code, 6 runs (102 atoms): 198 to 529 s each on 16 vCPUs (AMD EPYC, Intel Xeon).", "levels of the glass in our DFT code, once with HSE06 and twice with dielectric-dependent PBE0, 6 runs (102 atoms): 435 to 1,007 s each on 16 vCPUs (AMD EPYC, Intel Xeon).", "melt and quench of the insulator on the channel with PET-MAD, 10 runs (238 atoms): 648 to 1,437 s each on 16 vCPUs (AMD EPYC, Intel Xeon).", "r²SCAN relaxation of the stack in our DFT code, 10 runs (238 atoms): 270 to 818 s each on 16 vCPUs (AMD EPYC, Intel Xeon)."]}